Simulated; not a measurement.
{"formula": "ZrV2", "space_group": "Fd-3m", "property": "sound speeds, the Debye temperature, and rough estimates of the thermal conductivity", "method": {"name": "Christoffel's equation for sound, starting from the crystal as relaxed in rev-vdW-DF2", "program": "VASP 6.6.1", "run_in": "rev-vdW-DF2", "by_quantity": ["Debye temperature, longitudinal speed of sound, transverse speed of sound: rev-vdW-DF2, from the elastic constants"], "in_general": "The elastic constants, from strained cells in the ground state's own method, give the speeds and the Debye temperature. Cahill's model gives the conductivity of a glass, and Slack's formula a rough one for the crystal, with no scattering calculated and the anharmonicity guessed from Poisson's ratio. In our test on 51 measured crystals, with r²SCAN's elastic constants, Slack's was typically off by a factor of 2.6, either way. The ground state's own program gives the stresses. Our own scripts fit the elastic constants to them, and apply the published formulas."}, "structure": {"origin_choice": 2, "cell": {"a": 7.299}, "sites": [["Zr", "8a", 0.125, 0.125, 0.125], ["V", "16d", 0.5, 0.5, 0.5]], "relaxed_in": "rev-vdW-DF2", "starting_structure": "a measured one from the Crystallography Open Database"}, "values": {"longitudinal_sound_speed_of_a_polycrystal_in_km/s": 4.96, "shear_sound_speed_of_a_polycrystal_in_km/s": 1.35, "Debye_mean_of_the_sound_speeds_in_km/s": 1.53, "highest_sound_speed_in_any_direction_in_km/s": 5.08, "lowest_sound_speed_in_any_direction_in_km/s": 1.18, "acoustic_impedance_of_a_polycrystal_in_MRayl": 32.7, "Debye_temperature_from_the_elastic_constants_in_K": 180, "least_lattice_thermal_conductivity_at_300_K_by_Cahill's_model_in_W/(m_K)": 0.6, "lattice_thermal_conductivity_at_300_K_by_Slack's_formula_in_W/(m_K)": null}, "notes_on_the_results": {"notes": ["Sound, from the elastic constants by VASP's rev-vdW-DF2: in a polycrystal 4.96 km/s lengthwise and 1.35 in shear, from a bulk modulus of 147 GPa, a shear modulus of 12.0 GPa and a density of 6.60 g/cm³. Its acoustic impedance is 32.7 MRayl.", "The three waves' speeds in km/s are 5.08, 1.18 and 1.18 along a. Over all directions they range from 1.18 to 5.08.", "Debye temperature: 180 K, from a mean speed of 1.53 km/s, which is over the single crystal's directions and weights the slowest waves most.", "Cahill's model gives 0.60 W/(m K) at 300 K for the conductivity that its lattice would have as a glass, which is roughly the least that it could have.", "In rev-vdW-DF2 it is a metal, whose electrons carry and scatter heat, so Slack's estimate is left out."]}, "run_times": {"this_calculation": ["The learned potential PET-OMat, finite-difference Hessian to precondition DFT's relaxation, 2 runs (6 atoms): 6 to 7 s each on 4 vCPUs (Intel Xeon).", "VASP, rev-vdW-DF2 relaxation in a fixed cell for the elastic constants, 2 runs (6 atoms, 13×13×13 k-mesh, 3 steps): 8.6 to 9.4 min each on 16 vCPUs.", "Together these used 4.8 vCPU-hours."]}}